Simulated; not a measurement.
{"formula": "Nb2Mn5AlB2", "space_group": "P4/mbm", "property": "magnetocrystalline anisotropy and orbital moments", "method": {"name": "r²SCAN with spin–orbit coupling, in the projected form, by second variation, summed by tetrahedra, without the spins' canting", "program": "dft", "known_error": "On 20 ferromagnetic metals in our tests, given their measured structures and orders, it had the measured easy direction for 16 and the anisotropy constant within a factor of two for 10, but another order can reverse its sign. r²SCAN has no unique form for spins that can tilt. On 60 random magnets with small cells, in the DFT code but with smearing, older PAW data and coarser k-meshes, the spin–orbit part in its multicollinear form, which we trust less, differed from the projected form's by a median of 21%, and had the other sign for 6."}, "notes": ["The anisotropy field is 2K/M, the magnetic hardness is √(K/μ₀M²), and the bound on the energy product is for a coercivity as large as that field.", "The anisotropy is for 0 K, and includes the dipolar energy. We haven't tested the orbital moments against measurements.", "An element's sites are numbered as they come in the structure.", "The remaining notes are on the crystal's structure and ground state.", "r²SCAN can give a metal moments that are too large, or that the real one lacks, and can choose the wrong order."], "caution": "The crystal's structure or ground state is in some doubt; see the notes after the results.", "values": {"anisotropy_constant_MJ_per_m3": 1.43, "anisotropy_energy_meV_per_magnetic_atom": 0.26, "easy_axis": "c", "direction_is_clear_of_the_k_point_error": true, "anisotropy_field_T": 4.9, "magnetic_hardness_parameter": 1.82, "bound_on_the_energy_product_kJ_per_m3": 108, "spin_magnetisation_T": 0.74, "orbital_moments_μB": {"spins along c": {"Nb": -0.019, "Mn1": 0.018, "Mn2": 0.022}, "spins along a": {"Nb": -0.021, "Mn1": 0.025, "Mn2": 0.02}}}, "structure": {"cell": {"a": 8.629, "c": 3.17}, "sites": [["Nb", "4g", 0.1754, 0.6754, 0], ["Mn", "2c", 0, 0.5, 0.5], ["Mn", "8j", 0.068, 0.222, 0.5], ["Al", "2a", 0, 0, 0], ["B", "4g", 0.3811, 0.8811, 0]], "relaxed_in": "r²SCAN", "starting_structure": "a calculated one from the Alexandria database"}, "ground_state": {"method": "r²SCAN", "program": "dft", "energy_above_hull_meV_per_atom": 101, "magnetic_order": "ferrimagnetic", "kind_of_order_is_decided_in_this_method": false}, "notes_on_the_results": {"notes": ["Spin–orbit coupling is added to the collinear state by second variation. In r²SCAN the spin moments within atomic spheres are Nb −0.55, Mn1 0.37, Mn2 2.17, Al −0.05, B −0.14 μB. The magnetic atoms are taken to be those of Mn2.", "The easy axis is c. Spins at right angles to it, along a, cost 0.263 meV per magnetic atom more, so K = 1.43 MJ/m³, to within about 0.02 from the k-points and how they are summed.", "In meV per magnetic atom, the energy along a less that along c is made of +0.268 from spin–orbit coupling in second variation with smearing, +0.003 from removing the smearing and −0.008 from the dipolar fields between the atoms (without a sample's shape). Half the change in each element's spin–orbit energy is Nb +0.095, Mn +0.169, Al +0.002, B +0.000. That splits what two elements cause together equally between them, and would add up to the first part if second order were exact.", "Orbital moments are means over a site's atoms, projected on orthogonalised (Löwdin) atomic orbitals, in second variation, and positive where parallel to the atom's spin.", "The dipolar part is summed over the spin density of the run without spin–orbit coupling. It leaves out each atom's field on itself, taking an atom to be all the points that lie nearest to it. With touching spheres as the atoms, it would be −0.007 meV per magnetic atom, in place of −0.008.", "In its projected form, r²SCAN sees the spin density only along the direction that is being tested, so a tilt of the spins away from that direction has no exchange field. Symmetry lets the spins cant when they lie along some of these directions. The projected form leaves out the energy of that canting, which can exceed the whole anisotropy, and reverse its sign.", "The finest k-mesh has 1,296 points. The directions' energies are summed on it by tetrahedra, which have no smearing but converge more slowly with the k-mesh. The density, the spin and orbital moments and the elements' shares have a Gaussian smearing of 0.1 eV. The PAW data and the cutoff, of 528 eV, are the defaults of the DFT code.", "The remaining notes are on the crystal's structure and ground state.", "The magnetic order is undecided, since the lowest states are too close to rank with confidence."]}, "run_times": {"this_property": ["r²SCAN single point (20 atoms, 162 k-points, spin-polarised): 27 s on 4 vCPUs (AMD EPYC).", "NumPy and SciPy, dipolar sum over the spin density: 8 s on 4 vCPUs (AMD EPYC).", "r²SCAN single point with force-theorem magnetic anisotropy, continued from the converged state (20 atoms, 162 k-points, 1,296-point k-mesh for the non-self-consistent bands, spin-polarised): 4.4 min on 4 vCPUs (AMD EPYC).", "Together these used 20 vCPU-minutes."]}}